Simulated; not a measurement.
{"fragment": "CH3CHCH", "formula": "C3H5", "face": "Ni₂Al₃(10-11)", "about": "Part of a network of reactions for the thermal atomic layer deposition of Ni2Al3 on itself. The slab was cut from the crystal at rev-vdW-DF2's lattice (a = 4.023, c = 4.895 Å), and is 8.5 Å thick, with its lowest 56% of atoms held and Al outermost. In rev-vdW-DF2 it had the lowest surface energy of 27 endings of 9 low-index faces that aren't polar, each in its smallest cell, at chemical potentials midway between those of the film's equilibria with its two neighbouring solids. In rev-vdW-DF2's tests of this slab with Cl, CO and an adatom, a finer k-mesh than the energies' moved an energy of adsorption by up to 0.01 eV (0.9%), a wider cell (where the site was the same) by 0.01 eV (0.9%), and more held layers by 0.04 eV (2.9%), where the percentages are of those energies' mean size.", "method": "Plane-wave PAW DFT. rev-vdW-DF2 made the structures and vibrations, from starts that learned potentials proposed, and r²SCAN+rVV10, optB88-vdW and RPBE are single points on those structures. optB88-vdW is close kin to rev-vdW-DF2, so their agreement shows little, and RPBE has no dispersion, so it binds large fragments too weakly. A star marks what is adsorbed. Each fragment is alone in its cell on a clean face, where a film that grows is crowded and rough. Energies are electronic, with no zero-point energy unless they say so. The slab is Al60Ni30, with its lowest 50 atoms held, in a cell of 1.21 nm² by 25 Å, with a dipole correction. Its k-mesh is 2×2 shifted for structures and 3×3 for energies, which are extrapolated from a Gaussian smearing of 0.2 eV. Each energy had a search for lower electronic states. rev-vdW-DF2's also tested for a magnet, and the other methods have spin only where it found one. Free molecules and solids were relaxed in rev-vdW-DF2 too, in cells and meshes of their own, and each method has one cutoff for them and the slab. Atoms count as bonded within 1.22 times the sum of their covalent radii plus 0.1 Å, and hollows of different stacking aren't told apart. Wavenumbers are with the slab held still, so by the reduced mass the stretch of a bond to one of its atoms is too low, by up to about half where that atom is much the lighter.", "search": "The learned potential PET-MAD relaxed 112 starts, which were made by docking it at random sites. It then tried 64 changes to the lowest. Another learned potential relaxed 144 more starts. DFT relaxed 5 of the proposed structures.", "known_errors": ["Against 9 binding energies of H, O and small molecules on Ru, Rh and Ir, derived from measurements, the mean absolute error was 0.33 eV (29% of the mean size) in rev-vdW-DF2, 0.49 (43%) in r²SCAN+rVV10, 0.33 (29%) in optB88-vdW and 0.29 (25%) in RPBE. In rev-vdW-DF2, all of them were too strong. RPBE's error is mostly that of NH₃ and two alkanes, which it binds too weakly or not at all. In rev-vdW-DF2, 7 differences between them of over 0.2 eV (0.61 on average) were 25% off, and 100% had the right sign. So rev-vdW-DF2 missed our pass mark (0.2 eV and 25%, with differences under 50% off and 85% right in sign). Trends between faces are barely tested. No measured case had a halogen, a precursor or a large ligand, or was on Mo or a compound.", "A random 75 early fragments were searched again, about three times as hard and from another seed. In rev-vdW-DF2 that found a state over 0.1 eV lower (3% of a mean formation energy) in 6 of them, by at most 0.8 eV. The larger ones among them had had about 50 to 65 starts on PET-MAD, where later ones have 112."], "formation_energy_eV": {"reaction": "3 CH4(g) → CH3CHCH* + 3.5 H2(g)", "rev-vdW-DF2": 2.08, "r²SCAN+rVV10": 2.35, "optB88-vdW": 1.98, "RPBE": 3.03, "range": "1.05 eV, 44% of their mean size (0.37 eV without RPBE)", "signs": "agree"}, "in_rev-vdW-DF2": {"bonded": "C to 2 Al; C to 1 Al", "bonds_to_the_slab_Å": {"C1–Al(s)": [2.0, 2.01], "C3–Al(s)": [2.03]}, "own_bonds_Å": {"C1–H2": 1.11, "C1–C3": 1.53, "C3–H4": 1.11, "C3–C5": 1.53, "C5–H6": 1.11, "C5–H7": 1.1, "C5–H8": 1.1}, "bader_charge_e": -2.06, "bader_charges_e": {"C1": -1.35, "H2": -0.01, "C3": -0.6, "H4": -0.06, "C5": 0.02, "H6": -0.01, "H7": -0.03, "H8": -0.02}, "work_function_eV": {"clean": 3.87, "with_it": 3.93}, "largest_move_of_a_slab_atom_Å": 0.23, "poses_and_their_eV_above_it_on_the_structures_mesh": [["C to 2 Al; C to 1 Al", 0.0], ["C to 3 Al; C to 1 Al", 0.01], ["C to 2 Al (×2); H to 1 Al", 0.11]], "structure_Å": "C1 0.00 0.00 1.38; H2 0.66 0.30 2.23; C3 -1.27 -0.73 1.84; H4 -2.07 -0.03 2.19; C5 -1.00 -1.71 2.98; H6 -0.57 -1.19 3.86; H7 -0.26 -2.48 2.68; H8 -1.91 -2.23 3.32; Al(s) 1.06 -1.10 0.08; Al(s) 0.15 1.51 0.07; Al(s) -1.83 -1.66 0.13"}, "run_times": ["a search for a fragment's poses with the learned potential PET-MAD (98 atoms): 707 s on 16 vCPUs (Intel Xeon).", "relaxations with a learned potential, and not DFT (98 atoms): 22 s on one shared H100.", "rev-vdW-DF2 relaxation of a slab, 6 runs (90 to 98 atoms): 31 to 346 s each on 16 vCPUs (AMD EPYC, Intel Xeon).", "rev-vdW-DF2 single point on a slab, with a search for lower electronic states, 4 runs (90 to 98 atoms): 43 to 650 s each on 16 vCPUs (Intel Xeon).", "r²SCAN+rVV10 single point on a slab, with a search for lower electronic states, 2 runs (90 to 98 atoms): 135 s each on 16 vCPUs (AMD EPYC).", "optB88-vdW single point on a slab, with a search for lower electronic states, 2 runs (90 to 98 atoms): 32 to 72 s each on 16 vCPUs (AMD EPYC).", "RPBE single point on a slab, with a search for lower electronic states, 2 runs (90 to 98 atoms): 38 to 42 s each on 16 vCPUs (AMD EPYC).", "rev-vdW-DF2 force constants of an adsorbate by finite differences in the DFT code, 2 runs (98 atoms): 436 to 610 s each on 16 vCPUs (Intel Xeon)."]}